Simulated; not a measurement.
{"property": "migration barrier of a dopant or an impurity", "host": "CaF2", "host_structure": "fluorite-type", "guest": "Cr", "defect": "interstitial Cr", "charge": 3, "unpaired_electrons": 3, "choice_of_charge": "A rough first look in r²SCAN tried the charges +3, +2, +1 and 0. This one was taken as the lowest of those over part of the gap. It needn't be the stable one at a given Fermi level.", "definition": "The highest point of the lowest path that was found on which the guest can travel without end in at least one direction, counted from the defect's lowest form (a form is a relaxed local minimum), at a fixed charge and spin. As for diffusion in equilibrium, the path needn't pass through that form, though a guest that starts there has to get out of it first. The guest may take a host atom's site while that atom stays beside it (within 3.3 Å for the lowest form, unless the path has a lower one, and about 4.7 Å on the way, or 0.3 Å more in the larger cell). It leaves out the energy to form the defect, and any trapping at others.", "method": "Plane-wave PAW DFT in our DFT code, on the host's r²SCAN lattice, with the supercell fixed and all atoms free. Forms were relaxed from many starts and joined by climbing-image elastic bands, in r²SCAN at 420 eV, in 81 sites with one mean-value k-point. The search then went on from its low forms and hops in 324 sites with the Γ point. In all it took 191 relaxations and 138 bands in r²SCAN. r²SCAN's barrier is from single points on the deciding structures, at 520 eV with one mean-value k-point. HSE06's adds to each of those the change from r²SCAN to HSE06 in the 81-site cell, where both relaxed the forms and the bands. HSE06 had no search of its own. The number of unpaired electrons was held, and a path on which it changes could be lower. A charged cell has a uniform background, and no correction, which would nearly cancel in a barrier. There is no zero-point, thermal, spin–orbit or added dispersion term.", "known_errors": "Against measured barriers of interstitials, r²SCAN missed 13 in covalent semiconductors, mostly silicon, by 0.11 eV on average (at worst 0.75 too low); 5 of H, Li and He in TiO₂, SnO₂ and In₂O₃ by 0.42 eV on average (at worst 1.15 too low); and 10 loosely measured ones, most in nitrides, by 0.43 eV on average (at worst 1.15 too low). HSE06 did about as well. None was of a halogen or in HfO₂, ZrO₂ or Al₂O₃, and a measured barrier can include trapping or be along a harder direction. The search can miss a lower form or path. A second one, with other random starts and twice the effort, moved 3 of 97 barriers by over 0.1 eV. VASP, on the same structures, came within 0.02 eV of 18 r²SCAN barriers of closed-shell defects in hosts with a gap, on average, and 0.11 at worst.", "migration_barrier_eV": {"r2SCAN": 2.05, "HSE06": 2.06}, "r2SCAN_barrier_is_for_travel": "in all three dimensions", "directions": {"about": "These are r²SCAN's as relaxed, and those by extent count from form A. Directions and planes are in the conventional cell, and stand for their equivalents, which together may span more dimensions than one path does. All but the lowest had a lighter search, and so are upper bounds.", "r2SCAN_barriers_by_extent_of_travel_eV": {"in all three dimensions": 2.05}}, "path": {"about": "Structures and energies here are r²SCAN's as relaxed, before the final single points, and energies count from form A. A letter stands for all of a form's copies by symmetry, and a hop may be taken either way. Up to five of the lowest forms are listed, with those on the path. Other atoms than those named may lie well off their sites.", "forms": {"A": {"r2SCAN_energy_eV": 0.0, "is": "Cr 0.7 Å from a site of Ca, with a displaced Ca atom 3.1 Å from it. Nearest to the guest are 6 F at 1.89 to 1.95 Å."}, "B": {"r2SCAN_energy_eV": 0.2, "is": "Cr between the sites. Nearest to the guest are 6 F at 1.89 to 1.92 Å."}, "C": {"r2SCAN_energy_eV": 0.2, "is": "Cr between the sites. Nearest to the guest are 6 F at 1.93 Å."}, "D": {"r2SCAN_energy_eV": 0.58, "is": "Cr between the sites, with a displaced Ca atom 3.3 Å from it. Nearest to the guest are 6 F at 1.84 to 1.96 Å."}, "E": {"r2SCAN_energy_eV": 0.71, "is": "Cr between the sites, with a displaced Ca atom 3.7 Å from it. Nearest to the guest are 6 F at 1.86 to 1.98 Å."}, "F": {"r2SCAN_energy_eV": 0.78, "is": "Cr 0.5 Å from a site of Ca, with a displaced Ca atom 2.9 Å from it. Nearest to the guest are 6 F at 1.90 to 1.99 Å."}}, "hops": [{"hop": 1, "between": ["A", "E"], "largest_moves": "F by 1.5 Å, F by 1.0 Å and Cr by 0.6 Å", "r2SCAN_energies_along_it_eV": [0.0, 0.1, 0.69, 0.99, 0.81, 0.71]}, {"hop": 2, "between": ["D", "E"], "largest_moves": "F by 1.6 Å, F by 1.6 Å, F by 1.2 Å, F by 1.2 Å and F by 1.0 Å", "r2SCAN_energies_along_it_eV": [0.58, 0.59, 0.81, 1.18, 1.28, 1.21, 0.84, 0.74, 0.71]}, {"hop": 3, "between": ["B", "D"], "largest_moves": "F by 1.4 Å, Ca by 1.4 Å, F by 1.1 Å, F by 1.1 Å, F by 1.0 Å and Cr by 1.0 Å", "r2SCAN_energies_along_it_eV": [0.2, 0.36, 0.83, 1.05, 1.48, 1.31, 1.25, 0.98, 0.59, 0.58]}, {"hop": 4, "between": ["B", "C"], "largest_moves": "F by 0.7 Å, F by 0.6 Å, F by 0.6 Å, Cr by 0.6 Å, F by 0.6 Å and F by 0.6 Å", "r2SCAN_energies_along_it_eV": [0.2, 0.26, 0.42, 0.28, 0.2]}, {"hop": 5, "between": ["A", "A"], "largest_moves": "Ca by 3.5 Å and Cr by 0.9 Å", "r2SCAN_energies_along_it_eV": [0.0, 0.27, 0.87, 1.28, 2.05, 1.57, 1.33, 0.82, 0.68, 0.0], "is_the_highest": true, "its_moments_or_occupations_change_on_the_way": true}], "a_sequence_of_hops_that_repeats": [1, 2, 3, 4, 4, 3, 2, 1, 5], "at_the_highest_saddle": "Nearest to the guest are 6 F at 1.83 to 1.97 Å."}, "r2SCAN_as_relaxed_by_sites_in_the_supercell_eV": {"81": 2.31, "324": 2.05, "81, for the larger cell's form and saddle": 2.31}, "structures": {"about": "The cells are the host's r²SCAN ones. The atoms are those within 4.5 Å of the guest, in Å from it, as r²SCAN relaxed them. The saddle needn't lie beside the lowest form.", "space_group": "Fm-3m (225)", "conventional_cell_ang": [[5.439, 0.0, 0.0], [0.0, 5.439, 0.0], [0.0, 0.0, 5.439]], "supercell_ang": [[0.0, 0.0, 16.316], [16.316, 0.0, 0.0], [0.0, 16.316, 0.0]], "lowest_form": ["Cr 0.00 0.00 0.00", "F 1.06 -1.06 -1.15", "F -1.10 1.10 -1.09", "F 1.32 1.33 -0.37", "F -1.33 -1.32 -0.37", "F 1.02 -1.02 1.32", "F -0.98 0.99 1.37", "Ca 0.04 -0.04 3.12", "F 1.53 1.47 2.34", "F -1.47 -1.53 2.34", "Ca 0.04 2.80 -2.20", "Ca -2.80 -0.04 -2.20", "Ca 0.01 -2.83 -2.21", "Ca 2.83 -0.01 -2.21", "F 1.39 1.35 -3.34", "F -1.35 -1.39 -3.34", "Ca -2.74 2.74 0.62", "Ca 2.78 -2.78 0.63", "Ca -2.77 -2.81 0.69", "Ca 2.81 2.77 0.69", "F -1.36 1.36 -3.58", "F 1.41 -1.41 -3.60", "F -3.96 1.33 -0.73", "F -1.33 3.96 -0.73", "F 1.37 -3.97 -0.73", "F 3.97 -1.37 -0.73", "F 1.40 4.02 -0.74", "F -4.02 -1.40 -0.74", "F 4.05 1.35 -0.74", "F -1.35 -4.05 -0.74"], "highest_saddle": ["Cr 0.00 0.00 0.00", "F 0.56 -0.39 -1.70", "F -1.43 -1.13 -0.30", "F -1.02 1.46 -0.57", "F -0.23 0.63 1.80", "F 1.67 1.02 0.03", "F 1.03 -1.62 0.44", "Ca 1.96 -0.33 1.87", "F -1.16 -1.68 2.38", "Ca -2.58 -0.05 -2.03", "Ca 0.32 -2.82 -2.01", "Ca 0.28 2.83 -2.02", "Ca 3.06 0.01 -2.00", "F -1.08 1.34 -3.24", "F -1.14 -1.47 -3.22", "Ca -2.47 2.78 0.77", "F 2.15 1.63 2.69", "F 1.72 1.44 -3.14", "Ca -2.49 -2.83 0.91", "F -3.73 1.33 -0.55", "F 3.84 -1.24 -0.26", "F 1.81 -1.47 -3.37", "F -1.01 -3.98 -0.53", "F -3.89 -1.43 -0.57", "F -1.03 4.09 -0.54", "F 1.71 3.88 -0.52", "F -3.46 1.30 2.18", "Ca -2.36 -0.17 3.59", "Ca 3.16 2.84 0.93", "F 1.60 -1.13 3.89", "Ca 3.15 -3.08 0.81", "F -0.98 3.78 2.20", "F 1.72 -4.10 -0.58"]}, "warnings_in_any_run_including_those_set_aside": {"cutoff_below_recommended": "The cutoff of 420 eV is below the recommended 500 eV.", "changed_orbitals": "An atom's p, d or f electrons moved to other orbitals or atoms between two SCF runs.", "changed_spin": "The magnetic moment of an atom or the cell changed by 0.2 Bohr magnetons between two SCF runs.", "neb_electronic_states": "The barrier may be based on energies from two different electronic states.", "neb_end_point": "The last end point is at least 0.639 eV higher than another geometry on the same side of the energy maximum, so the barrier from this end point is underestimated.", "barrier_in_doubt": "The path is highest at an end point, so it has no barrier, to the accuracy of force_tolerance."}, "run_times": ["a first look at one charge, with several r²SCAN relaxations side by side, in our DFT code (82 atoms): 427 s on 16 vCPUs (AMD EPYC).", "a stretch of the search, which is many r²SCAN relaxations and elastic bands, in our DFT code, 5 runs (82 atoms): 1,273 to 6,831 s each on 16 vCPUs (AMD EPYC).", "r²SCAN single point, in our DFT code, 4 runs (82 atoms): 26 to 36 s each on 16 vCPUs (AMD EPYC).", "a stretch of the search, which is many r²SCAN relaxations and elastic bands, in our DFT code, 2 runs (325 atoms): 5,180 to 7,009 s each on 32 vCPUs (AMD EPYC).", "r²SCAN single point, at the higher cutoff and on the finer mesh, in our DFT code, 2 runs (325 atoms): 389 to 415 s each on 16 vCPUs (AMD EPYC).", "relaxations in r²SCAN and then in HSE06, in our DFT code (82 atoms): 130 s on 16 vCPUs (AMD EPYC).", "elastic bands in r²SCAN and then in HSE06, with their ends' relaxations, in our DFT code (82 atoms): 1,046 s on 16 vCPUs (AMD EPYC).", "HSE06 single point, in our DFT code (82 atoms): 128 s on 16 vCPUs (AMD EPYC)."]}